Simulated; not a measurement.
{"formula": "BaMg2PdZn", "space_group": "P4/mmm", "property": "relaxed structure and formation energy", "method": {"name": "r²SCAN", "program": "dft", "known_error": "On alloys and other crystals with few anions or none in our tests, it missed measured formation enthalpies by 0.05 eV per atom and volumes by 1.5% on average. Its competing phases and elements may have used any of our builds. Put on one zero, their energies agreed within 0.13 meV per atom in nine of ten, but about one magnetic run in fifty ended in another state."}, "notes": ["A learned potential took the relaxation's first steps, and DFT finished it. No distortion of lower symmetry was looked for, except any that an order of spins or orbitals brings, so the crystal may be unstable against one.", "The hull is built from a list of measured and predicted phases of these elements, in the same method. Most of those were relaxed by a learned potential and then loosely by DFT, which in a few left the potential's cell as it was.", "In our tests the cohesive energies of 22 transition metals missed by 0.4 eV per atom on average, and a compound carries its elements' errors in proportion.", "The states at the Fermi level are averaged over about 0.1 eV.", "Our list of phases has no other structure of this formula, so none was compared."], "caution": "Some of these results are doubtful; see the notes after them.", "values": {"formation_energy_eV_per_atom": -0.317, "energy_above_hull_meV_per_atom": 85, "cohesive_energy_eV_per_atom": 2.52, "band_gap_eV": 0.0, "states_at_fermi_level_per_eV_per_atom": 0.52, "unenhanced_sommerfeld_coefficient_mJ_per_K2_per_mol_of_atoms": 1.23, "density_g_per_cm3": 4.58, "volume_Å3_per_atom": 25.93, "magnetic_order": "ferromagnetic", "kind_of_order_is_decided_in_this_method": true, "net_moment_μB_per_formula_unit": 0.37, "dimensions_of_bonding": 3, "is_polar": false, "nearest_neighbours_Å": {"Pd–Zn": 2.51, "Mg–Pd": 2.54, "Ba–Mg": 3.57}, "neighbours": {"Ba": "8 Mg at 3.57 Å and 4 Zn at 3.59 Å [cuboctahedron]", "Mg": "2 Pd at 2.54 Å (180° apart), 4 Ba at 3.57 Å, 4 Zn at 3.57 Å and 4 Mg at 3.59 Å", "Pd": "2 Zn at 2.51 Å and 4 Mg at 2.54 Å", "Zn": "2 Pd at 2.51 Å (180° apart), 8 Mg at 3.57 Å and 4 Ba at 3.59 Å"}, "lowest_mixture_of_other_formulas": [{"formula": "BaMg2Pd", "space_group": "Cmcm", "share_of_atoms": 0.667, "formation_energy_eV_per_atom": -0.43, "structure_is_by_analogy": true}, {"formula": "BaZn5", "space_group": "Cmcm", "share_of_atoms": 0.2, "formation_energy_eV_per_atom": -0.26, "structure_is_from": "the Materials Project"}, {"formula": "Mg2PdZn", "space_group": "Cmcm", "share_of_atoms": 0.133, "formation_energy_eV_per_atom": -0.471, "structure_is_by_analogy": true}], "energy_above_that_mixture_meV_per_atom": 85}, "structure": {"cell": {"a": 5.078, "c": 5.028}, "sites": [["Ba", "1a", 0, 0, 0], ["Mg", "2e", 0, 0.5, 0.5], ["Pd", "1d", 0.5, 0.5, 0.5], ["Zn", "1c", 0.5, 0.5, 0]], "relaxed_in": "r²SCAN", "before_relaxation": {"source": "a calculated one from the Alexandria database", "space_group": "P4/mmm", "cell": {"a": 5.106, "c": 5.09}, "sites": [["Ba", "1a", 0, 0, 0], ["Mg", "2e", 0, 0.5, 0.5], ["Pd", "1d", 0.5, 0.5, 0.5], ["Zn", "1c", 0.5, 0.5, 0]]}}, "notes_on_the_results": {"notes": ["The formation energy is relative to bcc Ba, hcp Mg, fcc Pd (ferromagnetic in r²SCAN, unlike the real metal; the moments lower that metal by about 10 meV per Pd atom) and hcp Zn.", "DFT often gives a metal weak moments that the real one lacks, so this one's may not be real."]}, "run_times": {"relaxation_and_ground_state": ["The learned potential PET-MAD, first guess at the structure, which DFT may not use (5 atoms): 14 s on 4 vCPUs (AMD EPYC).", "r²SCAN single point, 11 runs: from 8 s (5 atoms, 5×5×5 k-mesh, spin-polarised) to 29 s (10 atoms, 128 k-points, spin-polarised, light settings) on 4 vCPUs, summing to 3.1 min.", "r²SCAN relaxation, 2 runs (5 atoms, 4 steps): 14 s (686 k-points) and 48 s (288 k-points, spin-polarised) on 4 vCPUs.", "r²SCAN relaxation (5 atoms, 686 k-points, spin-polarised, 4 steps): 19 s on 16 vCPUs (Intel Xeon).", "r²SCAN single point with band energies (5 atoms, 686 k-points, bands at 168 k-points, spin-polarised): 16 s on 16 vCPUs (Intel Xeon).", "Together these used 27 vCPU-minutes."]}}